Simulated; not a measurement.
{"formula": "C14H10CuO4", "space_group": "P2_1/c", "property": "refractive index and optical absorption", "method": {"name": "r²SCAN+rVV10 by independent particles, moved to HSE06's gap, without excitons, local fields, phonons or spin–orbit coupling", "program": "dft", "known_error": "We have no test on magnets, and in our tests on 54 other crystals with direct gaps over 1.2 eV, it missed the refractive index measured below the gap by 3% on average."}, "notes": ["In a magnet one shift for all transitions is crude, and those within an ion's own shell, which colour many such crystals, are missing. Local fields, which are strong in a molecule or a molecular ion, would lower the index most along its bonds, and can halve the birefringence, though they hardly changed a carbonate's.", "The onsets share the error of HSE06's gap. In our tests on nine magnetic oxides of copper, HSE06's gap was always wider than the measured one, by 1.4 eV on average.", "The remaining notes are on the crystal's structure and ground state.", "r²SCAN binds monovalent Cu in oxides too weakly against divalent Cu and the metal, by about 0.1 eV for each Cu atom in our test against measurement. So it makes Cu₂O unstable against CuO and Cu, though the real one is stable.", "Without a U, the gap in r²SCAN+rVV10 of a compound with moments on an open d shell can be several times too narrow.", "r²SCAN+rVV10 can choose the wrong magnetic order, or give one to a crystal that really has none."], "caution": "The crystal's structure or ground state is in some doubt; see the notes after the results.", "values": {"refractive_index_at_long_wavelengths": 1.93, "electronic_permittivity": 3.71, "refractive_index_at_589_nm": 2.03, "refractive_index_at_589_nm_by_polarisation": {"at 24° from a": 1.6, "along b": 2.09, "at 25° from c": 2.33}, "birefringence_at_long_wavelengths": 0.612, "birefringence_at_589_nm": 0.728, "abbe_number": 11, "onset_of_direct_absorption_at_1_per_μm_eV": 3.66, "onset_above_band_gap_eV": 0.65, "onset_of_direct_absorption_at_10_per_μm_eV": 3.71, "direct_absorption_at_589_nm_per_μm": 0, "efficiency_of_an_ideal_solar_cell_0.5_μm_thick_by_direct_absorption_percent": 1.0}, "structure": {"cell": {"a": 3.635, "b": 13.387, "c": 11.563, "beta": 91.68}, "sites": [["Cu", "2a", 0, 0, 0], ["H", "4e", 0.0052, 0.209, 0.6664], ["H", "4e", 0.2313, 0.1618, 0.8488], ["H", "4e", 0.2972, 0.5738, 0.0211], ["H", "4e", 0.4054, 0.0396, 0.6714], ["H", "4e", 0.4594, 0.7434, 0.0109], ["C", "4e", 0.1405, 0.1399, 0.1623], ["C", "4e", 0.1422, 0.2331, 0.2176], ["C", "4e", 0.2752, 0.2393, 0.8263], ["C", "4e", 0.3084, 0.0478, 0.2072], ["C", "4e", 0.4481, 0.6037, 0.0959], ["C", "4e", 0.4559, 0.2037, 0.411], ["C", "4e", 0.5101, 0.5358, 0.1851], ["O", "4e", 0.0215, 0.6316, 0.4381], ["O", "4e", 0.2814, 0.5282, 0.6384]], "relaxed_in": "r²SCAN+rVV10", "starting_structure": "a measured one from the Crystallography Open Database"}, "ground_state": {"method": "r²SCAN+rVV10", "program": "dft", "energy_above_hull_meV_per_atom": 277, "magnetic_order": "ferromagnetic", "kind_of_order_is_decided_in_this_method": false}, "notes_on_the_results": {"notes": ["Every transition is moved up by 1.34 eV, which makes the least direct gap 3.06 eV, as in HSE06. The band gap in HSE06 is 3.01 eV, and without a phonon or the flip of a spin nothing is absorbed between the two.", "The transition across r²SCAN+rVV10's least direct gap, at Γ, is forbidden or nearly so: its Kane energy 2|p|²/m is under 0.01 eV. The first transition at that point whose mean Kane energy is 1 eV or more lies 0.64 eV higher.", "Direct absorption that is under 1 per μm, but can still matter in a thick piece, begins at the least direct gap of 3.06 eV.", "Some polarisation reaches 1 per μm at 3.65 eV, and at 3.88 eV all of them do, a spread of 0.23 eV. The first polarisation lies at 42° from c and the last at 38° from a, 88° apart.", "Up to 10 eV, the mean ε₂, smoothed by 0.1 eV, has 5 peaks, of which the lowest in energy and the most prominent are 7.6 at 4.2 eV, 4.7 at 5.5 eV, 4.6 at 5.9 eV and 1.6 at 8.5 eV.", "Sunlight (AM1.5G) offers 1.8 mA/cm² above the band gap of 3.01 eV, of which a film 500 nm thick on a mirror, with no reflection at its front, absorbs 0.4 by direct transitions. With only the radiative loss of a perfect absorber with that gap, a film's efficiency would be 1.0%.", "The remaining notes are on the crystal's structure and ground state.", "Its volume ends 5% smaller than in the measured structure from which it began. The calculation leaves out thermal and zero-point expansion.", "The magnetic order is undecided, since the lowest states are too close to rank with confidence."]}, "run_times": {"this_property": ["HSE06 single point with band energies (58 atoms, 12 k-points, bands at 5 k-points, spin-polarised): 96 s on 32 vCPUs (Intel Xeon).", "r²SCAN+rVV10 single point with independent-particle optics (58 atoms, 80 k-points, 248 bands, k·p interpolation between the k-points, spin-polarised): 5.2 min on 16 vCPUs (Intel Xeon).", "r²SCAN+rVV10 single point with independent-particle optics (58 atoms, 80 k-points, 1 k-point for the optics, 75 empty bands, spin-polarised): 64 s on 16 vCPUs (AMD EPYC).", "Together these used 2.5 vCPU-hours."]}}